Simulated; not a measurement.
{"material": "amorphous Ga₂₈Te₆₆Se₆", "nominal_atomic_percent": {"Ga": 28.0, "Se": 6.0, "Te": 66.0}, "how_its_cells_were_made": "A learned potential (a NEP) cooled 6 melts of about 100 atoms (starting temperature 1200 K) at 0.7 K/ps, under 0.3 GPa, and another, PET-MAD, annealed them. VASP, in r²SCAN+rVV10 without spin, then relaxed each glass's atoms and volume at 0 K. The melts were cooled under a load, which was chosen to bring six trial glasses near their measured densities. So fast a quench leaves more disorder than a real glass has, and the composition may really crystallise or unmix.", "cell": "Number 4 of 6. One cell's values scatter about the glass's.", "atoms_in_the_cell": {"Ga": 28, "Se": 6, "Te": 66}, "structure": {"method": "A learned potential's quench, last relaxed in r²SCAN+rVV10 by our DFT code.", "cubic_cell_side_angstrom": 14.925, "positions_angstrom": {"Ga": [[8.68, 14.08, 10.16], [12.87, 11.47, 14.72], [1.87, 12.47, 4.4], [4.27, 5.52, 14.33], [10.81, 8.05, 14.64], [3.73, 8.06, 5.4], [12.92, 9.65, 11.55], [4.02, 9.34, 13.2], [13.32, 8.29, 8.54], [2.6, 3.62, 12.3], [4.57, 1.68, 0.1], [5.72, 7.09, 10.67], [9.24, 11.98, 6.95], [11.92, 10.27, 2.77], [13.77, 3.37, 12.3], [9.04, 2.57, 4.64], [9.93, 8.25, 7.7], [4.46, 13.12, 14.68], [13.04, 2.78, 4.36], [0.82, 11.72, 12.5], [3.98, 5.19, 2.98], [12.7, 4.94, 1.21], [3.75, 11.11, 7.0], [2.69, 4.63, 5.9], [0.44, 5.03, 9.16], [7.27, 14.69, 12.87], [10.54, 1.41, 11.71], [13.62, 13.65, 2.9]], "Se": [[2.88, 11.44, 13.88], [2.9, 3.47, 14.79], [0.23, 9.4, 12.32], [4.78, 9.02, 7.27], [12.0, 7.61, 6.66], [4.86, 0.11, 13.11]], "Te": [[9.49, 6.58, 3.93], [5.07, 4.72, 11.97], [7.99, 8.15, 5.91], [10.96, 1.63, 3.26], [5.07, 5.77, 5.29], [14.18, 9.6, 1.32], [9.63, 4.62, 6.06], [7.32, 13.7, 7.89], [3.6, 14.92, 9.05], [8.39, 0.11, 0.28], [10.87, 1.34, 14.36], [9.27, 6.06, 13.91], [4.48, 11.92, 4.43], [13.33, 13.06, 5.51], [10.08, 4.69, 1.3], [0.75, 12.21, 2.06], [9.19, 6.48, 9.56], [6.45, 9.27, 14.26], [7.93, 1.61, 11.12], [1.24, 10.8, 6.26], [14.43, 1.4, 10.77], [13.56, 5.19, 3.64], [7.74, 12.4, 11.88], [4.57, 12.12, 9.37], [1.14, 11.54, 9.85], [3.53, 14.75, 1.67], [11.49, 12.72, 1.73], [2.46, 3.65, 8.29], [10.65, 14.14, 6.13], [4.49, 0.06, 6.28], [1.95, 1.08, 11.93], [6.56, 2.55, 3.6], [11.25, 14.43, 10.05], [13.27, 7.15, 14.75], [0.59, 5.29, 11.82], [12.5, 10.35, 5.33], [14.05, 13.37, 13.45], [7.95, 8.22, 11.66], [9.79, 9.02, 1.93], [1.22, 0.07, 5.17], [0.9, 7.56, 8.52], [2.67, 3.08, 3.75], [3.93, 9.0, 10.63], [7.01, 2.72, 0.66], [1.06, 14.03, 8.45], [11.01, 10.36, 13.23], [11.4, 3.88, 11.29], [12.86, 4.28, 8.41], [12.21, 7.3, 10.7], [6.52, 11.75, 0.61], [5.99, 5.63, 1.34], [2.56, 7.46, 14.29], [13.71, 2.15, 6.85], [14.77, 1.1, 2.9], [10.03, 10.57, 8.99], [3.61, 9.14, 3.03], [6.63, 5.9, 8.55], [13.1, 11.01, 9.2], [8.25, 10.79, 4.87], [8.77, 13.75, 3.93], [6.01, 14.43, 3.58], [1.95, 6.88, 2.59], [5.8, 2.44, 6.61], [8.54, 1.38, 7.08], [1.28, 6.94, 5.49], [13.72, 2.84, 14.85]]}}, "density": {"method": "The volume that VASP's r²SCAN+rVV10 gave after the learned potential's quench.", "known_error": "It was about 4% under the measured density in 32 chalcogenide glasses and films.", "g_per_cm3": 5.42}, "thermal_conductivity": {"method": "Calculated by the harmonic theory of Allen and Feldman, in r²SCAN+rVV10 without spin, by our plane-wave PAW DFT code. That relaxed the cell's atoms again at its volume, to 0.003 eV/Å, and found its force constants by perturbation theory, at 420 eV and Γ. They were interpolated to 4×4×4 wavevectors. The long-ranged forces of the Born charges are left out in this cell, where the filled and empty levels at that k-point, which may be a defect's, lie within 0.5 eV, and the levels there are smeared by 0.05 eV. A mode's diffusivity sums its couplings to the others by the heat flux, and we gave that sum's delta function a Gaussian's standard deviation of 0.32 meV, which is four spacings of the lower half of the modes. The modes have Bose–Einstein statistics, and the structure is frozen at every temperature. Anharmonicity, the long free paths of sound waves, any electrons' heat and a film's interfaces are left out.", "known_error": "It usually reads low, and it failed its check on changes. For about 35 chalcogenide glasses and films at room temperature, it gave a median of about 0.75 of the measured value, and 0.6 to 1.15 for eight in ten. Most bulk selenides read about 0.7, as did Ge₂Sb₂Te₅, the best-measured film, while one laboratory's films and two Te-rich glasses mostly read high. It followed the changes among bulk Ge–Ga–Se glasses, but among like tellurides it did worse than assuming none. Other temperatures are unchecked, and many such glasses soften or crystallise below 600 K.", "at_300_k_w_per_m_k": 0.137, "along_x_y_and_z_at_300_k_w_per_m_k": [0.129, 0.137, 0.143], "by_temperature_w_per_m_k": {"100 K": 0.127, "150 K": 0.133, "200 K": 0.135, "250 K": 0.136, "300 K": 0.137, "400 K": 0.137, "500 K": 0.137, "600 K": 0.138}}, "run_times": ["r²SCAN+rVV10 relaxation, perturbation theory and Allen–Feldman sums in our DFT code (100 atoms): 4,667 s on 16 vCPUs (AMD EPYC)."]}